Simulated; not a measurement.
{"formula": "MgCr2Ge4O12", "space_group": "C2", "property": "piezoelectric response", "method": {"name": "r²SCAN+U (U = 1 eV on Cr), from the Berry phases and stresses of strained cells, the Born charges and the vibrations at Γ, at 0 K, with those charges from Berry phases, and with the electronic permittivity in HSE06, in its magnetic order", "program": "dft", "known_error": "In our tests of r²SCAN on three crystals like wurtzite, d₃₃ was 2 to 20% from the measured one, and a soft crystal's coefficients, or those whose electrons' and atoms' parts largely cancel, can be much further off; none of those tests was on a magnet."}, "notes": ["Perturbation theory here doesn't take r²SCAN with spin, so the electronic permittivity, on which k² and g rest in part, is HSE06's. In our tests HSE06's electronic permittivity was 5% below the measured one in MnO, and 7 to 25% below PBEsol+U's in four oxides.", "The coefficients are the independent ones of one domain, in Voigt's notation, with x along a and y in the plane of a and b. e is for a held strain, and d for a free crystal. Both change sign in the inverted crystal.", "The remaining notes are on the crystal's structure and ground state.", "In our tests on oxides, the gap in r²SCAN with a U missed measured ones by 0.5 eV on average, and was about as often too wide as too narrow.", "r²SCAN+U can choose the wrong magnetic order, or give one to a crystal that really has none."], "caution": "The crystal's structure or ground state is in some doubt; see the notes after the results.", "structure": {"cell": {"a": 10.26, "b": 8.688, "c": 5.431, "beta": 112.46}, "sites": [["Mg", "2a", 0, -0.0005, 0], ["Cr", "2a", 0, 0.6341, 0], ["Cr", "2b", 0, 0.8098, 0.5], ["Ge", "4c", 0.2046, 0.3208, 0.985], ["Ge", "4c", 0.2143, 0.1266, 0.5056], ["O", "4c", 0.1028, 0.6445, 0.3939], ["O", "4c", 0.1076, 0.8158, 0.8995], ["O", "4c", 0.1187, 0.9572, 0.4131], ["O", "4c", 0.139, 0.2563, 0.6584], ["O", "4c", 0.1444, 0.1851, 0.1588], ["O", "4c", 0.1578, 0.5057, 0.0254]], "relaxed_in": "r²SCAN+U (U = 1 eV on Cr)", "starting_structure": "a calculated one from the Materials Project"}, "values": {"largest_longitudinal_e_C_per_m2": 0.42, "largest_longitudinal_d_pC_per_N": 6.8, "largest_shear_d_pC_per_N": 19.5, "size_of_hydrostatic_d_pC_per_N": 2.6, "largest_longitudinal_g_mV_m_per_N": 80.4, "largest_thickness_coupling_k2_percent": 1.2, "largest_shear_thickness_coupling_k2_percent": 3.7, "largest_clamped_film_e31f_C_per_m2": 0.57, "largest_harvesting_figure_GPa": 4.4, "e_C_per_m2": {"e14": 0.01, "e16": -0.15, "e21": -0.33, "e22": 0.13, "e23": 0.44, "e25": 0.05, "e34": 0.27, "e36": 0.17}, "d_pC_per_N": {"d14": -0.3, "d16": -1.8, "d21": -10.7, "d22": 4.9, "d23": 8.4, "d25": 4.4, "d34": 5.6, "d36": 2.8}, "elastic_constants_GPa": {"C11": 183, "C12": 109, "C13": 119, "C22": 186, "C23": 54.8, "C33": 172, "C44": 56.4, "C55": 79.8, "C66": 88.9, "C15": 21.3, "C25": -15.5, "C35": 0.3, "C46": -15.5}}, "ground_state": {"method": "r²SCAN+U", "program": "dft", "energy_above_hull_meV_per_atom": 59, "magnetic_order": "ferromagnetic", "kind_of_order_is_decided_in_this_method": false}, "notes_on_the_results": {"notes": ["The longitudinal e is largest in size along (x, y, z) = (0.11, 0.62, 0.78), at +0.42 C/m². Of that, +0.06 comes from the electrons with the atoms held, and +0.36 from the atoms' shifts.", "A plate's most nearly longitudinal thickness vibration has a coupling k² of up to 1.2%, with the plate's normal along (x, y, z) = (0.12, 0.63, 0.76). Along it, the static permittivity with the cell held is 9.2, and the stiffness against stretching is 169 GPa. A shear thickness vibration's k² is up to 3.7%, with the normal along (x, y, z) = (−0.51, 0.61, 0.61). Its motion is along (x, y, z) = (0.82, 0.45, 0.36), with an e of 0.30 C/m² in size and a stiffness at zero field of 29.2 GPa. The static permittivity along that normal is 9.0.", "In a film that its substrate holds in the plane, the transverse coefficient e₃₁,f, which is the charge on its faces for a stretch in the plane, is up to 0.57 C/m² in size, with the film's normal along (x, y, z) = (−0.66, 0.74, 0.15). With that normal, e₃₁,f is +0.57 C/m² for a stretch along (x, y, z) = (0.23, 0.01, 0.97), against +0.02 for one across that. Of the +0.57, +0.02 comes from the electrons with the atoms held, and +0.55 from the atoms' shifts, to which the vibration at 139 cm⁻¹ (79% O and 21% Ge, by kinetic energy) gives +0.46. The harvesting figure e₃₁,f²/ε is up to 4.4 GPa, with the normal along (x, y, z) = (−0.66, 0.74, 0.13), where the film's relative permittivity is 8.2.", "In size, the largest longitudinal d is 6.8 pC/N, along (x, y, z) = (0.09, 0.71, 0.70). The largest voltage coefficient g of a plate with electrodes on its faces, which is d over the free crystal's permittivity, both along its normal, is 80.4 mV m/N, along (x, y, z) = (0.10, 0.74, 0.66). The largest shear coefficient of any cut is 19.5 pC/N in size, with the field along b, and the shear in the plane normal to the field. The hydrostatic coefficient, which is the polarisation that an equal pressure on all sides gives, is 2.6 pC/N in size. For a field along the polar axis, in whichever sense gives the larger result, the least of the three principal strain coefficients is −8.6 pC/N.", "For comparison, the crystal was relaxed again and calculated wholly in PBEsol, with a U of 2.8 eV on Cr. Its volume there is 0.6% smaller. Its gap on the k-mesh is then 2.10 eV. That gives a largest longitudinal e of 0.58 C/m² and d of 8.4 pC/N. That relaxation, and any run in PBEsol with phonons or Berry phases, count in this record's times, but not in its values.", "The remaining notes are on the crystal's structure and ground state.", "The magnetic order is undecided, since the lowest states are too close to rank with confidence.", "The gap depends on the order: in r²SCAN+U and on the same k-points, another state, with opposed spins and no net moment, has a gap that is 0.12 eV wider."]}, "run_times": {"this_property": ["r²SCAN+U finite-difference Γ-point phonons with their ground state (19 atoms, 75 k-points, spin-polarised): 18 min on 16 vCPUs (Intel Xeon).", "r²SCAN+U single point with Berry-phase polarisation, 67 runs (19 atoms, spin-polarised): from 19 s (80 k-points) to 1.9 min (150 k-points) on 16 vCPUs (Intel Xeon), summing to 50 min.", "HSE06 single point (19 atoms, 24 k-points, spin-polarised): 67 s on 16 vCPUs (Intel Xeon).", "HSE06 DFPT permittivity and Born charges with their ground state (19 atoms, 24 k-points, further k-points of its own for the field's response, spin-polarised): 4.3 min on 32 vCPUs (Intel Xeon).", "PBEsol+U single point (19 atoms, 45 k-points, spin-polarised): 14 s on 4 vCPUs (Intel Xeon).", "PBEsol+U single point (19 atoms, 175 k-points, spin-polarised): 23 s on 16 vCPUs (Intel Xeon).", "PBEsol+U relaxation (19 atoms, 45 k-points, spin-polarised, 7 steps): 20 s on 16 vCPUs (Intel Xeon).", "PBEsol+U single point with band energies, 2 runs (19 atoms, 175 k-points, spin-polarised): 35 s (bands at 81 k-points) and 41 s (bands at 19 k-points) on 16 vCPUs (Intel Xeon).", "PBEsol+U DFPT Γ-point phonons, permittivity and Born charges with their ground state (19 atoms, 75 k-points, further k-points of its own for the field's response, spin-polarised): 5.6 min on 16 vCPUs (Intel Xeon).", "PBEsol+U single point with Berry-phase polarisation, 5 runs (19 atoms, 80 k-points, spin-polarised): 43 to 44 s each on 4 vCPUs (Intel Xeon), summing to 3.6 min.", "PBEsol+U single point with Berry-phase polarisation, 4 runs (19 atoms, 80 k-points, spin-polarised): 14 to 26 s each on 16 vCPUs (Intel Xeon), summing to 85 s.", "Together these used 23 vCPU-hours."]}}